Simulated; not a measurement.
{"formula": "RePCl9", "space_group": "P-1", "property": "band gap", "method": {"name": "HSE06, without phonons or spin–orbit coupling", "program": "dft", "known_error": "In our one test on a magnet of a 4d or 5d metal HSE06's gap was about 2 eV wider than the measured one, and in 44 magnetic insulators of 3d metals it missed by 0.7 eV on average."}, "notes": ["Whether the gap is direct is judged in the zone of the magnetic cell, which is twice as large as the crystal's primitive cell and folds its bands.", "Excitations within a partly filled d shell can absorb light far below this gap.", "Spin–orbit coupling, which is left out, may change this gap.", "The remaining notes are on the crystal's structure and ground state.", "The magnetic orders were compared without spin–orbit coupling, which is strong on Re, and can change which is lowest.", "r²SCAN+rVV10 can choose the wrong magnetic order, or give one to a crystal that really has none."], "caution": "The crystal's structure or ground state is in some doubt; see the notes after the results.", "values": {"band_gap_eV": 2.77, "gap_type": "indirect, but nearly direct", "least_direct_gap_eV": 2.78, "band_gap_with_spin_orbit_eV": null}, "structure": {"cell": {"a": 6.78, "b": 8.893, "c": 9.302, "alpha": 100.25, "beta": 95.46, "gamma": 96.22}, "sites": [["Re", "2i", 0.1135, 0.1285, 0.1731], ["P", "2i", 0.4517, 0.3149, 0.7212], ["Cl", "2i", 0.0168, 0.7438, 0.6251], ["Cl", "2i", 0.084, 0.3393, 0.0579], ["Cl", "2i", 0.1287, 0.9126, 0.2844], ["Cl", "2i", 0.2199, 0.9853, 0.9489], ["Cl", "2i", 0.2381, 0.4463, 0.7303], ["Cl", "2i", 0.337, 0.5947, 0.3779], ["Cl", "2i", 0.3458, 0.1111, 0.6115], ["Cl", "2i", 0.4431, 0.2153, 0.2601], ["Cl", "2i", 0.4406, 0.6946, 0.0798]], "relaxed_in": "r²SCAN+rVV10", "starting_structure": "a measured one from the Crystallography Open Database"}, "ground_state": {"method": "r²SCAN+rVV10", "program": "dft", "energy_above_hull_meV_per_atom": 0, "band_gap_eV": 1.69, "band_gap_with_spin_orbit_eV": 1.55, "magnetic_order": "antiferromagnetic"}, "notes_on_the_results": {"notes": ["HSE06 with spin–orbit coupling isn't set up here for magnets. The change that the coupling makes in r²SCAN+rVV10 would leave a gap of 2.63 eV, but what it does to this partly filled shell there needn't hold in HSE06.", "The remaining notes are on the crystal's structure and ground state.", "The ground state's band edges weren't searched for again with spin–orbit coupling, so its gap with that may be too wide."]}, "run_times": {"this_property": ["HSE06 single point with band energies (44 atoms, 8 k-points, bands at 4 k-points, spin-polarised): 77 s on 32 vCPUs (AMD EPYC)."]}}